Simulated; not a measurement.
{"material": "amorphous Al₆₈La₃₂ oxide", "family": "amorphous high-κ oxides", "design": {"base": "Al", "second": "La", "second_percent": 32, "third": null, "third_percent": 0, "fourth": null, "fourth_percent": 0, "nitrogen": 0}, "nominal_atomic_percent": {"Al": 27.2, "La": 12.8, "O": 60.0}, "method": "One cell of this glass, which learned potentials quenched from the melt and DFT then relaxed. One cell's values scatter about the glass's. Springs kept the hot anions from pairing. So fast a quench leaves more disorder than a real glass has, and the composition may really crystallise or unmix. VASP then calculated the cells in r²SCAN+rVV10 at one k-point, without spin. A cell counts as relaxed if no force is over 0.15 eV/Å. A learned potential proposes how the ions follow a strain or a field, and directions in which it slides are pinned. That can leave one cell's modulus a fifth too high. The moduli are Voigt's averages, an upper bound. Neighbours are counted within 1.32 times the cation's usual distance to its three nearest anions, and their means are over the cations. The mean bond length averages each kind of bond's median. The formation energy is from the elements' crystals and molecules, whose runs had their own cutoff and k-meshes, with no correction. The electrons' responses are plain r²SCAN's. The spectrum is of independent electrons on a finer mesh, with the empty bands raised by HSE06's shift. Tauc's line is fitted where α is 30,000 to 200,000 per cm, and no gap is given where it ends well below the cells' lowest transitions. The index is at 633 nm, from ε∞ in a finite field, with that spectrum's dispersion.", "check_against_measurements": {"summary": "Against measurements on dense films and bulk glasses of oxides and oxynitrides, this method's mean error, and its root-mean-square error in a change, were: density 1% low and 5% (45 cases); Young's modulus 18% low and 21% (29 cases); index 1% high and 3% (34 cases); dielectric constant κ 3% low and 37% (76 cases); Tauc gap 13% low and 23% (31 cases, and 1 with no value). Over amorphous materials of all sorts, they were 1% high and 2% for 50 bond lengths, and 1% high and 13% for 53 coordination numbers. No formation energy or thermal conductivity was compared.", "properties": {"density": {"bar": "met", "least_change_taken_as_resolved": "12%"}, "Young's modulus": {"bar": "missed, with an error in a change of 21% (23% among films), against a bar of 11% and 64% for predicting no change", "least_change_taken_as_resolved": "26%"}, "refractive index": {"bar": "missed, with an error in a change of 4.1% among films, against a bar of 3.5% and 19% for predicting no change", "least_change_taken_as_resolved": "7%"}, "dielectric constant κ": {"bar": "missed, with an error in a change of 37% (45% among films), against a bar of 15% and 90% for predicting no change", "least_change_taken_as_resolved": "57%"}, "Tauc gap": {"bar": "missed, with an error in a change of 23%, against a bar of 9% and 39% for predicting no change", "least_change_taken_as_resolved": "26%"}, "mean bond length": {"bar": "missed, with an error in a change of 2.7% among films, against a bar of 2% and 22% for predicting no change", "least_change_taken_as_resolved": "4%"}, "mean coordination number": {"bar": "missed, with an error in a change of 13% (15% among films), against a bar of 10% and 69% for predicting no change", "least_change_taken_as_resolved": "17%"}}}, "atoms_in_the_cell": {"Al": 27, "La": 13, "O": 60}, "density_g_per_cm3": 4.309, "youngs_modulus_gpa": 92.504, "mean_coordination": 5.25, "mean_bond_length_angstrom": 2.127, "formation_energy_ev_per_atom": -3.376, "static_dielectric_constant": 13.051, "refractive_index": 1.806, "tauc_gap_ev": 5.622, "bulk_modulus_gpa": 77.959, "shear_modulus_gpa": 35.518, "electronic_dielectric_constant": 3.193, "hse06_gap_between_levels_at_gamma_ev": 4.801, "failures": [], "structure_from_the_learned_potential": {"cubic_cell_side_angstrom": 11.041, "positions_angstrom": {"Al": [[7.934, 10.998, 6.896], [10.556, 10.448, 2.549], [9.465, 2.556, 6.362], [9.071, 4.694, 0.837], [5.421, 9.041, 0.227], [4.162, 10.535, 8.789], [9.927, 5.235, 6.901], [2.172, 5.443, 2.819], [5.192, 6.939, 4.74], [5.536, 3.445, 1.98], [1.281, 5.427, 0.323], [4.662, 9.918, 5.837], [7.447, 6.615, 10.607], [4.369, 6.442, 1.714], [0.84, 8.723, 0.237], [10.403, 6.487, 9.672], [2.796, 4.729, 8.874], [2.575, 5.351, 5.779], [2.964, 10.683, 0.632], [4.207, 2.352, 7.959], [1.193, 0.116, 9.378], [5.681, 0.561, 1.647], [10.357, 9.288, 5.371], [4.925, 5.051, 10.213], [0.202, 6.642, 4.681], [3.567, 1.242, 3.473], [0.881, 2.828, 7.585]], "La": [[0.341, 3.031, 3.757], [8.451, 1.801, 2.212], [6.954, 8.387, 7.947], [1.792, 8.179, 7.689], [2.605, 8.59, 3.549], [8.781, 9.655, 10.975], [6.28, 1.981, 4.96], [8.274, 5.287, 3.96], [7.299, 9.227, 3.953], [6.036, 5.105, 7.248], [0.123, 2.485, 0.03], [7.419, 1.74, 9.693], [1.76, 0.315, 5.946]], "O": [[1.015, 6.777, 3.143], [8.859, 2.607, 4.701], [2.903, 9.349, 5.822], [0.143, 2.058, 6.071], [2.558, 2.125, 7.463], [1.64, 6.893, 5.697], [5.253, 3.012, 6.714], [6.852, 3.627, 3.111], [6.377, 7.213, 6.203], [8.158, 1.672, 7.158], [6.54, 5.445, 9.635], [1.233, 4.258, 1.755], [0.331, 9.943, 4.046], [9.034, 0.786, 10.899], [9.846, 7.7, 4.816], [3.836, 6.393, 3.396], [9.591, 4.023, 2.363], [1.909, 1.326, 3.813], [2.16, 9.282, 1.242], [3.782, 6.115, 9.352], [5.075, 4.914, 0.968], [7.991, 6.024, 1.082], [4.257, 5.839, 5.892], [6.463, 10.39, 0.659], [10.255, 3.661, 7.623], [6.428, 10.568, 6.016], [7.872, 10.408, 8.559], [8.856, 7.303, 9.778], [10.759, 1.152, 2.115], [10.595, 9.153, 1.315], [1.915, 0.756, 10.879], [4.314, 3.705, 9.157], [2.719, 6.131, 1.17], [0.388, 9.659, 9.838], [4.118, 9.96, 10.478], [8.559, 3.261, 11.033], [4.447, 2.68, 3.116], [1.669, 4.252, 10.075], [10.537, 5.129, 5.213], [6.038, 2.111, 0.875], [10.458, 5.159, 10.883], [6.505, 8.09, 10.309], [4.813, 9.367, 7.663], [8.208, 4.981, 6.509], [6.494, 0.5, 3.18], [4.189, 0.482, 4.981], [8.877, 10.122, 5.722], [6.594, 6.781, 3.654], [8.793, 10.387, 2.601], [10.667, 6.421, 7.959], [1.998, 4.599, 7.315], [4.944, 8.731, 4.501], [2.465, 10.538, 8.345], [0.318, 9.491, 6.767], [3.954, 0.232, 1.975], [5.009, 1.009, 8.729], [4.887, 8.052, 1.497], [2.143, 4.488, 4.328], [0.839, 7.11, 10.522], [0.375, 1.596, 8.87]]}}, "structure_relaxed_by_dft": {"cubic_cell_side_angstrom": 11.042, "positions_angstrom": {"Al": [[7.935, 11.003, 6.884], [10.562, 10.438, 2.538], [9.473, 2.558, 6.343], [9.073, 4.693, 0.82], [5.418, 9.037, 0.235], [4.167, 10.538, 8.8], [9.917, 5.238, 6.898], [2.179, 5.436, 2.828], [5.195, 6.944, 4.748], [5.528, 3.441, 1.976], [1.286, 5.43, 0.332], [4.665, 9.923, 5.84], [7.453, 6.613, 10.612], [4.378, 6.44, 1.732], [0.846, 8.717, 0.231], [10.415, 6.489, 9.671], [2.785, 4.734, 8.882], [2.574, 5.344, 5.791], [2.966, 10.685, 0.639], [4.215, 2.356, 7.984], [1.191, 0.116, 9.373], [5.679, 0.551, 1.654], [10.354, 9.288, 5.365], [4.917, 5.059, 10.218], [0.203, 6.634, 4.685], [3.565, 1.239, 3.479], [0.892, 2.843, 7.583]], "La": [[0.348, 3.021, 3.742], [8.439, 1.791, 2.194], [6.957, 8.405, 7.952], [1.789, 8.195, 7.698], [2.612, 8.589, 3.543], [8.777, 9.662, 10.973], [6.274, 1.995, 4.971], [8.273, 5.282, 3.929], [7.296, 9.238, 3.956], [6.036, 5.126, 7.267], [0.127, 2.484, 0.027], [7.415, 1.762, 9.661], [1.758, 0.317, 5.951]], "O": [[1.021, 6.776, 3.149], [8.868, 2.602, 4.68], [2.907, 9.351, 5.819], [0.151, 2.068, 6.063], [2.573, 2.129, 7.462], [1.631, 6.88, 5.716], [5.296, 3.015, 6.769], [6.842, 3.625, 3.112], [6.377, 7.242, 6.198], [8.158, 1.677, 7.13], [6.535, 5.447, 9.644], [1.228, 4.257, 1.763], [0.333, 9.935, 4.039], [9.018, 0.792, 10.89], [9.848, 7.696, 4.819], [3.84, 6.389, 3.413], [9.589, 3.995, 2.332], [1.902, 1.298, 3.806], [2.155, 9.287, 1.246], [3.773, 6.122, 9.347], [5.075, 4.912, 0.973], [7.998, 6.024, 1.09], [4.257, 5.841, 5.902], [6.466, 10.375, 0.683], [10.254, 3.661, 7.609], [6.426, 10.577, 6.013], [7.87, 10.428, 8.556], [8.864, 7.303, 9.785], [10.755, 1.143, 2.1], [10.594, 9.147, 1.299], [1.909, 0.749, 10.879], [4.304, 3.707, 9.179], [2.729, 6.118, 1.18], [0.406, 9.648, 9.827], [4.122, 9.963, 10.485], [8.555, 3.282, 10.989], [4.439, 2.678, 3.111], [1.663, 4.249, 10.082], [10.53, 5.12, 5.209], [6.045, 2.102, 0.882], [10.469, 5.171, 10.895], [6.512, 8.088, 10.326], [4.813, 9.381, 7.66], [8.196, 4.983, 6.507], [6.493, 0.504, 3.189], [4.186, 0.488, 4.994], [8.867, 10.112, 5.714], [6.592, 6.772, 3.652], [8.797, 10.371, 2.591], [10.673, 6.42, 7.955], [1.991, 4.588, 7.323], [4.944, 8.736, 4.502], [2.473, 10.543, 8.344], [0.306, 9.512, 6.767], [3.955, 0.229, 1.985], [5.017, 1.012, 8.755], [4.864, 8.057, 1.502], [2.14, 4.487, 4.339], [0.861, 7.106, 10.513], [0.384, 1.599, 8.861]]}}, "run_times": ["melt and quench on the learned potential PET-MAD-S 1.6 (with VASP's single points, to correct its pressure), 6 runs (100 atoms): 5,394 to 8,168 s each on 4 vCPUs (AMD EPYC).", "r²SCAN+rVV10 relaxation in VASP, 6 runs (100 atoms): 460 to 786 s each on 16 vCPUs (AMD EPYC).", "r²SCAN response to a field in VASP, 4 runs (100 atoms): 2,182 to 2,895 s each on 16 vCPUs (AMD EPYC).", "r²SCAN+rVV10 force constants in VASP, 4 runs (100 atoms): 723 to 911 s each on 16 vCPUs (AMD EPYC).", "r²SCAN+rVV10 elastic constants in VASP, 5 runs (100 atoms): 941 to 4,863 s each on 16 vCPUs (AMD EPYC, Intel Xeon).", "HSE06 levels in VASP, 4 runs (100 atoms): 253 to 362 s each on 16 vCPUs (AMD EPYC).", "r²SCAN optical spectrum in VASP, 4 runs (100 atoms): 766 to 874 s each on 16 vCPUs (AMD EPYC, Intel Xeon).", "r²SCAN+rVV10 elastic constants in VASP, with no result: 1,528 s on 16 vCPUs (AMD EPYC)."]}